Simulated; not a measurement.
{"compound": "In(C5H6ClO2)3", "formula": "C15H18Cl3InO6", "g_per_mol": 515.5, "ligands_with_charges_guessed_from_their_bond_lengths": {"C5H6ClO2": "CC(=O)C(Cl)=C(C)[O-], bound by 2 O in the start"}, "crystal": "This packing is hypothetical. The start is the measured structure of Fe(C5H6ClO2)3 (at 293 K, Perdih, 2012, doi:10.1107/S1600536812023215; COD 2235089), with its Fe replaced by In. A real crystal of the compound, if there is one, may pack or join in another way, which would probably make it less volatile. As it's used here, it's in C2/c and is made of molecules, with 2 C15H18Cl3InO6 in a primitive cell.", "method": "Plane-wave PAW DFT in VASP 6.6.1, at 520 eV, without spin–orbit coupling. rev-vdW-DF2 relaxed the crystal, with its cell and in its starting symmetry unless a mode at Γ proved clearly unstable, and the free molecule. r²SCAN-D4, r²SCAN+rVV10 and, in all but the dearest crystals, PBE0-D4 are single points on those structures. The compound is taken to stay this crystal and to evaporate whole: melting, other crystal forms, the loss of a ligand and decomposition weren't calculated, so a value doesn't show that it can be sublimed. Each molecule is in a cube that keeps it over 9 Å from its images, with a dipole correction. The crystal's k-mesh is 2×2×2 for its energies, in a primitive cell of 9.2×9.2×12.7 Å. PBE0's exact exchange is cut off at 7 Å in both phases. No larger or smaller molecule was tried in the vapour. Its vibrations weren't calculated, so it has no vapour pressure, and the crystal's stability is untested.", "known_errors": ["In a check against measurements, rev-vdW-DF2 met our marks for enthalpies and temperatures, but missed our mark for changes between like compounds. They're mostly halides, carbonyls, cyclopentadienyls and β-diketonates, with no amide or alkoxide. Some vibrations, single points and gases' shapes were redone after its first scores.", "On 69 measured crystals the enthalpy's mean error was 13% in rev-vdW-DF2, 13% in r²SCAN-D4, 19% in r²SCAN+rVV10 and 11% in PBE0-D4, with biases of +8%, +3%, +17% and +3%. Part of that is the measurements', as two of one compound differ by 13% on average, in the 39 that have several. In rev-vdW-DF2 the change between 92 like pairs was off by 14 kJ/mol (81% of its mean size), with the right sign in 40 of the 53 changes of 10 kJ/mol or more.", "On 29, the kelvins at which a measured pressure is reached were off by 8%, 12%, 8% and 12%, in that order of methods, and the pressures by a mean 1.0, 1.6, 1.0 and 1.7 powers of ten. For the 16 metal-organics, hypothetical packings included, log10 of the calculated pressure over the measured one averaged +1.2, +1.9, +0.1 and +2.4, and 9 M(acac)3's entropies of sublimation were 12 to 20% too high, which r²SCAN+rVV10's high enthalpies offset.", "Hypothetical packings were off by 24% in 25 enthalpies and 15% in 6 temperatures, in rev-vdW-DF2. The worst temperature, ZrBr4's, was off by -44%.", "A second DFT program, our DFT code, repeated 44 early crystals' static energies on the same structures. It differed by a mean 1.5% in r²SCAN+rVV10, but was always lower in rev-vdW-DF2: by 4 to 7% for compounds with carbon, and by up to 18% for halides.", "In small crystals, 680 eV (six tested) or finer grids (five) moved the static energies by 0.6% at most. Another 3 Å on the least vacuum and the mesh's least repeat (eleven) moved them by up to 0.3%, or 2% in SbI3. A larger cell for the vibrations moved six crystals' entropies by up to 1.6%, and their lowest optical modes by up to 7%, but in 39 whose first cell had forces of over 0.04 eV/Å it moved the entropy by up to 6%, and in 17 of those a low mode by 10 to 58%. ", "For a random 30 early molecules of over 35 atoms, a longer search of the gas's shapes, from another seed, gained at most 0.6 kJ/mol (0.3% of the static energy). "], "spin": {"net_unpaired_electrons": "0", "about": "No other spin of the crystal's own molecule was calculated."}, "sublimation": [{"change": "In(C5H6ClO2)3, crystal → In(C5H6ClO2)3, gas", "static_energy_kJ_per_mol": {"rev-vdW-DF2": 159.1, "r²SCAN-D4": 142.8, "r²SCAN+rVV10": 164.3, "PBE0-D4": 139.6, "range": "24.7 kJ/mol, 16% of their mean size"}, "enthalpy_at_298_K_kJ_per_mol_guessed_as_2RT_less": {"rev-vdW-DF2": 154.2, "r²SCAN-D4": 137.9, "r²SCAN+rVV10": 159.4, "PBE0-D4": 134.7, "range": "24.7 kJ/mol, 17% of their mean size"}}], "parts_of_the_first_static_energy_kJ_per_mol": {"parting_the_rigid_molecules_in_rev-vdW-DF2": 163.3, "their_relaxing_in_the_gas_in_rev-vdW-DF2": -4.2, "the_D4_term_of_r²SCAN-D4": 92.3, "the_D4_term_of_PBE0-D4": 160.6}, "in_rev-vdW-DF2": {"mean_bonds_Å": {"relaxed_crystal": {"In–O": 2.157}, "gas": {"In–O": 2.153}}, "crystal": {"density_g_per_cm3": 1.826, "short_contacts_between_molecules_Å": {"Cl···H": 2.72, "O···H": 2.53, "H···H": 2.24, "In···C": 4.1}, "space_group": "C2/c", "hall_symbol": "-C 2yc", "cell_Å_and_degrees": [15.885, 9.438, 12.675, 90.0, 99.418, 90.0], "fractional_sites": "In 0.5000 0.2159 0.7500; Cl 0.7011 0.9107 0.5772; Cl 0.5000 0.6585 0.7500; O 0.3771 0.2440 0.7970; O 0.4504 0.3600 0.6220; O 0.4642 0.0463 0.6375; C 0.8034 0.8601 0.6412; C 0.5000 0.8449 0.7500; C 0.3081 0.2940 0.7421; C 0.8721 0.8917 0.5865; C 0.4706 0.9109 0.6507; C 0.7296 0.7796 0.7935; C 0.8560 0.9675 0.4808; C 0.4437 0.8227 0.5528; H 0.6995 0.8837 0.8008; H 0.2482 0.2310 0.8726; H 0.6809 0.7129 0.7451; H 0.9169 0.9927 0.4547; H 0.8188 0.0650 0.4854; H 0.8172 0.8995 0.4207; H 0.4217 0.8910 0.4841; H 0.3927 0.7487 0.5651; H 0.4970 0.7569 0.5349"}, "gas": {"In(C5H6ClO2)3": {"search": "The learned potential OrbMol-v2 relaxed 16 shaken starts, with any groups turned, and no other isomer tried. DFT relaxed the shape that it has in the crystal's start, and the potential's lowest. They ended within 0.3 kJ/mol.", "ligand_atoms_at_bonding_distance": "In has 6 O", "dipole_D": 0.37, "structure_Å": "In 0.068 0.130 0.146; Cl -3.461 0.627 3.955; Cl 4.803 1.945 -1.082; Cl -1.658 -3.179 -3.552; O -0.697 -1.092 1.745; O -0.893 1.742 1.190; O 0.902 1.484 -1.307; O 1.972 0.326 1.120; O -1.709 -0.145 -1.047; O 0.796 -1.606 -0.910; C -2.180 0.482 2.759; C 3.185 1.445 -0.607; C -1.080 -2.071 -2.314; C -1.625 -0.809 2.588; C -1.796 1.675 2.103; C 2.136 1.789 -1.493; C 3.074 0.775 0.635; C -1.971 -1.039 -1.932; C 0.222 -2.314 -1.815; C -2.107 -1.961 3.428; C -2.443 2.984 2.465; C 2.426 2.572 -2.745; C 4.291 0.558 1.493; C -3.330 -0.934 -2.571; C 1.035 -3.465 -2.344; H -1.997 -1.741 4.500; H -1.529 -2.854 3.164; H -3.179 -2.144 3.255; H -1.979 3.782 1.874; H -2.335 3.195 3.540; H -3.525 2.950 2.261; H 2.926 3.523 -2.509; H 1.481 2.762 -3.267; H 3.111 2.013 -3.402; H 3.983 0.062 2.420; H 5.030 -0.064 0.964; H 4.791 1.512 1.720; H -3.856 -0.076 -2.138; H -3.911 -1.855 -2.410; H -3.240 -0.809 -3.661; H 2.003 -3.476 -1.831; H 1.185 -3.372 -3.431; H 0.512 -4.420 -2.182"}}}, "run_times": ["r²SCAN single point on a molecule, to choose its spin, in VASP (43 atoms): 100 s on 16 vCPUs (AMD EPYC).", "rev-vdW-DF2 relaxation of a crystal and its cell in VASP (86 atoms): 906 s on 16 vCPUs (AMD EPYC).", "single points on a crystal, up to r²SCAN+rVV10, in VASP (86 atoms): 566 s on 16 vCPUs (AMD EPYC).", "single points on a crystal, up to PBE0, in VASP (86 atoms): 7,395 s on 16 vCPUs (AMD EPYC).", "rev-vdW-DF2 single point on a molecule in its crystal's shape, in VASP (43 atoms): 231 s on 16 vCPUs (AMD EPYC).", "a search of a molecule's shapes, with the learned potential OrbMol-v2 (43 atoms): 60 s on 8 vCPUs (AMD EPYC).", "rev-vdW-DF2 relaxation of a molecule in VASP, 2 runs (43 atoms): 682 to 991 s each on 16 vCPUs (AMD EPYC, Intel Xeon).", "single points on a molecule, up to r²SCAN+rVV10, in VASP (43 atoms): 780 s on 16 vCPUs (AMD EPYC).", "single points on a molecule, up to PBE0, in VASP (43 atoms): 831 s on 16 vCPUs (Intel Xeon)."]}